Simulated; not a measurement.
{"formula": "Sr3In2As4", "space_group": "C2/m", "property": "spin–orbit splittings at the band edges", "method": {"name": "r²SCAN with spin–orbit coupling", "program": "dft", "known_error": "In our tests on 11 semiconductors with no atom heavier than tellurium, r²SCAN's split-off energies were typically 5% under the measured ones (in Carrier and Wei, arXiv:cond-mat/0403409), while its gaps are usually too narrow, and its spin splittings have had only one test against measurement (Sakano et al., arXiv:1205.3005)."}, "notes": ["The bands, and so the gap, were made self-consistent with spin–orbit coupling, with no atom moved.", "The crystal has an inversion, which with time reversal keeps every level twofold, so no band's spins are split.", "Coordinates of k are in the reciprocal axes of the conventional cell."], "caution": "The crystal's structure or ground state is in some doubt; see the notes after the results.", "values": {"r²SCAN_gap_without_the_coupling_eV": 0.42, "r²SCAN_gap_with_the_coupling_eV": 0.41, "valence_top_at": "near k = (0.08, 0, −0.42)", "conduction_bottom_at": "near k = (0.87, 0, −0.83)", "valence_spin_splitting_meV": 0, "valence_spin_splitting_coefficient_α_eV_Å": 0, "conduction_spin_splitting_meV": 0, "conduction_spin_splitting_coefficient_α_eV_Å": 0}, "structure": {"cell": {"a": 14.509, "b": 4.353, "c": 10.821, "beta": 128.52}, "sites": [["Sr", "2a", 0, 0, 0], ["Sr", "4i", 0.3779, 0, 0.2264], ["In", "4i", 0.3072, 0, 0.6572], ["As", "4i", 0.0902, 0, 0.3727], ["As", "4i", 0.3105, 0, 0.8977]], "relaxed_in": "r²SCAN+rVV10", "starting_structure": "a calculated one from the Alexandria database"}, "ground_state": {"method": "r²SCAN+rVV10", "program": "dft", "energy_above_hull_meV_per_atom": 60, "magnetic_order": "none"}, "notes_on_the_results": {"notes": ["Without the coupling, neither edge is a threefold level that lies clear of the other bands, so no split-off energy is given.", "The remaining notes are on the crystal's structure and ground state.", "The crystal lies 60 meV per atom above another structure of this formula, one built by analogy with a form of Sr₃In₂P₄, in space group Pnnm.", "In r²SCAN+rVV10, a gap as narrow as this crystal's is often half the real one, or less."]}, "run_times": {"this_property": ["r²SCAN single point, 2 runs (9 atoms): 9 s (40 k-points) and 14 s (160 k-points) on 4 vCPUs.", "r²SCAN single point with band energies (9 atoms, 108 k-points, bands at 156 k-points): 12 s on 16 vCPUs (AMD EPYC).", "r²SCAN single point with band energies (9 atoms, 108 k-points, bands at 45 k-points): 28 s on 4 vCPUs (Intel Xeon).", "r²SCAN+SOC single point with band energies (9 atoms, 60 k-points, with a search for the band edges over many further k-points): 9 s on 16 vCPUs (AMD EPYC).", "Together these used 9.0 vCPU-minutes."]}}